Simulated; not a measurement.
{"formula": "RbHg2RuBr8", "space_group": "P-1", "property": "Bader charges", "method": {"name": "r²SCAN+rVV10, with Bader's analysis of the density", "program": "our DFT code", "known_error": "In our tests on over 100 crystals, our DFT code's and VASP's mean charges of an element differed by 0.01 e in the median, and by about 0.3 e at most, in perchlorates, where our DFT code's match a calculation with all the electrons."}, "notes": ["Sites are numbered by element in the order of the structure's list, and are given only where an element's atoms differ by 0.05 e or more.", "A Bader charge is not an oxidation state: in a salt it's usually smaller, and in an alloy it also counts how the atoms share the space.", "Our own script averages the atoms' charges, and gives any maximum of the density on a bond between two like atoms of a non-metal or metalloid to those atoms.", "The values leave out spin–orbit coupling.", "The remaining notes are on the crystal's structure and ground state.", "Without a U, the gap in r²SCAN+rVV10 of a compound with moments on an open d shell can be several times too narrow.", "The magnetic orders were compared without spin–orbit coupling, which is strong on Ru, and can change which is lowest.", "r²SCAN+rVV10 can choose the wrong magnetic order, or give one to a crystal that really has none."], "caution": "The crystal's structure or ground state is in some doubt; see the notes after the results.", "values": {"mean_charges_e": {"Rb": 0.88, "Hg": 0.71, "Ru": 0.94, "Br": -0.4}, "charges_of_unlike_sites_e": {"Br1": -0.42, "Br2": -0.32, "Br3": -0.42, "Br4": -0.45}, "mean_basin_volumes_Å3": {"Rb": 30.2, "Hg": 23.3, "Ru": 14.4, "Br": 34.0}}, "structure": {"cell": {"a": 6.689, "b": 6.824, "c": 8.518, "alpha": 70.95, "beta": 84.34, "gamma": 83.74}, "sites": [["Rb", "1a", 0, 0, 0], ["Hg", "2i", 0.5032, 0.4196, 0.267], ["Ru", "1g", 0, 0.5, 0.5], ["Br", "2i", 0.0837, 0.5151, 0.7766], ["Br", "2i", 0.2926, 0.7082, 0.3669], ["Br", "2i", 0.2188, 0.1716, 0.5368], ["Br", "2i", 0.5001, 0.8048, 0.919]], "relaxed_in": "r²SCAN+rVV10", "starting_structure": "a calculated one from the Alexandria database"}, "ground_state": {"method": "r²SCAN+rVV10", "program": "our DFT code", "energy_above_hull_meV_per_atom": 19, "magnetic_order": "ferromagnetic", "kind_of_order_is_decided_in_this_method": false}, "notes_on_the_results": {"notes": ["The remaining notes are on the crystal's structure and ground state.", "The crystal's relaxation moved far from the starting structure.", "The magnetic order is undecided, since the lowest states are too close to rank with confidence.", "The gap depends on the order: in r²SCAN+rVV10 and on the same k-points, another state, with opposed spins and no net moment, has a gap that is 0.06 eV wider."]}, "run_times": {"this_property": ["Our DFT code, r²SCAN+rVV10 single point with Bader charges (12 atoms, 120 k-points, spin-polarised): 61 s on 16 vCPUs (Intel Xeon)."]}}